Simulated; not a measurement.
{"property": "core-level binding energies and their shifts (XPS)", "surface": "hydroxylated α-Al₂O₃(0001), with 15.3 bridging OH per nm²", "species": "What this step leaves on the surface.", "step": "First ligand exchange, on hydroxylated α-Al₂O₃(0001), with 15.3 bridging OH per nm²: AlMe₂Cl monomer binds at O–H and loses Me as CH₄", "equation": "O–H* + AlMe₂Cl → O–AlMeCl* + CH₄", "notation": "A star marks what is bound to the surface. Me is methyl. AlMe₂Cl arrives as a monomer. Such compounds can form dimers or chains, and the energies leave out what it takes to part those.", "molecules": ["AlMe₂Cl, chlorodimethylaluminium (DMAC)", "CH₄, methane"], "structure_from": "r²SCAN+rVV10 in our DFT code relaxed it, after a search with a learned potential. In that functional the step's energy is -3.07 eV, where a negative one is downhill. That doesn't show that the step occurs, and the product may have lower forms.", "series": ["Core levels after a step on several surfaces: AlMe₂Cl monomer binds at X–H and loses Me as CH₄, changing the surface", "Core levels after a step on hydroxylated α-Al₂O₃(0001), with 15.3 bridging OH per nm²: AlClL₂ binds at O–H and loses L as HL, changing the ligand L", "Core levels after a step on hydroxylated α-Al₂O₃(0001), with 15.3 bridging OH per nm²: a precursor of Al binds at O–H and loses Me as CH₄, changing the rest of the precursor", "Core levels after a step on hydroxylated α-Al₂O₃(0001), with 15.3 bridging OH per nm²: AlMe₂Cl monomer binds at O–H and loses L as HL, changing which ligand L reacts", "Core levels after a step on hydroxylated α-Al₂O₃(0001), with 15.3 bridging OH per nm²: AlMe₂Cl monomer loses one Me after another, the first as it arrives from the gas, changing the number of ligands already lost"], "slab": "The slab was cut from the bulk crystal, with 4 Al–O₃–Al layers, of which the lowest is held. Each outer Al was replaced by three H. Its back is bare and relaxed. Here its cell has 50 Al, 84 O, 23 H, C and Cl in all, on 1.37 nm², which makes 0.73 of the added species per nm².", "definition": "A binding energy is the energy that takes one electron out of that atom's core shell, with the other electrons relaxed and the nuclei held, as in the main line of an X-ray photoelectron spectrum (XPS). It counts from the clean face's vacuum level, with the substrate's own lines held where they are on the clean face, as spectra are aligned in practice. A measured spectrum counts from the sample's Fermi level, and so lies several eV lower, so it's the distances between the lines here, the substrate's included, that compare with one. A shift is this line less the other, so that a positive one is a higher binding energy. Its initial-state part is the change in the depth of the shell's Kohn–Sham level without a hole, and its final-state part is the rest, which is negative where the hole is better screened. Satellites, multiplets and vibrations are left out.", "method": "Plane-wave PAW DFT in VASP 6.6.1, in r²SCAN, HSE06 and PBEsol, all on that one structure, with a cutoff of 450 eV, real-space projectors, Gaussian smearing of 0.05 eV, the Γ point, and the Coulomb kernel cut off across the vacuum. The PAW files are Al_GW, O, H, C and Cl_GW. Each energy is the difference of two self-consistent total energies, with and without the hole (ΔSCF). The hole is spherical and has no spin, and the rest of the core is frozen. The runs have no spin. The electron leaves the slab. Our own classical correction turns the thin slab, with a hole in every cell, into a thick solid with one hole. It treats the hole as a charge in a layered dielectric (after Komsa and Pasquarello, Phys. Rev. Lett. 110, 095505, 2013), whose permittivity is the slab's own answer to a field in r²SCAN. With a hole the bands' fillings are held, with few or no empty bands, so VASP's warnings of too few bands and of their order are expected. The energy is minimised until a step gains under 3 meV, or for at most 16 steps (twice, if those still gain over 30), in PBEsol from the ground state's orbitals, and then in each other functional from the last one's. That aims at the state which grows out of the ground state, though where the hole pulls an empty level down, electrons can drift into it. Charges are Bader's, from critic2, and count the hole's own. They're only a rough guide to a shift, since a hole makes its atom's basin swell, and the border between two atoms of one element moves easily. So a species' gain of Bader electrons overstates what the hole draws from the slab, most of all where its atom is bonded to the surface. A bond here is a distance within about 0.4 Å of the sum of two covalent radii. For H that is 0.3 Å, so a line's fragment may be named without an H that bridges to the surface.", "scale": "The calculation gives only differences, so each functional is made to match one measured line of each element, which no shift depends on: Al 2p3/2 at 72.7 eV from the Fermi level in aluminium (as given by Preobrajenski et al., 2021), with HSE06 made to match r²SCAN on AlCl3 gas instead; Cl 2p3/2 at 207.39 eV in HCl gas (as given by Beach, 1985); C 1s at 290.84 eV in CH4 gas (as given by Wang and Chong, 2025); O 1s at 539.9 eV in H2O gas (as given by Ozaki et al., 2016). ", "known_errors": "Our lab check was on OH, water and small molecules on oxides, half of them on TiO₂. r²SCAN missed 14 measured shifts between two lines of one element in one sample by 0.30 eV on average, or 11% of their mean size (HSE06 by 0.31 eV and PBEsol by 0.29 eV), and by 1.1 at most, and had the right sign in 14 of the 14 of 0.2 eV or more. It missed 4 distances between lines of unlike elements by 0.34 eV on average, or 0.16% (HSE06 by 0.26 eV and PBEsol by 0.53 eV), and by 0.5 at most. That met our own marks. It had no case like this one, with such a species on this sort of substrate, so these values' errors may be larger. The scale of Al is set in a metallic crystal, and carries over to other materials less well. On such scales r²SCAN's binding energies of gases were off from measurements by -0.1 to +0.1 eV for Sn, -1.2 to -0.3 eV for Ti, -1.1 to -0.3 eV for Cr, +0.3 to +0.4 eV for Fe and +0.2 to +0.9 eV for Co (at most 0.3%), and no other element was tested. A distance between such a line and another element's has that error too, and shifts between like compounds should be surer. On the molecules by which we chose the PAW files, r²SCAN's shifts differed on average from those of all-electron PySCF, whose whole core relaxes, by 0.15 eV for Al (6%; 6 molecules; 0.09 eV in the final-state part alone), 0.09 eV for Cl (3%; 7 molecules; 0.03 eV in the final-state part alone), 0.05 eV for C (1%; 10 molecules; 0.03 eV in the final-state part alone) and 0.03 eV for O (2%; 8 molecules; 0.05 eV in the final-state part alone). In tests on a few insulators and semiconductors, a line moved by 0.03 eV on average and 0.16 at most with the holes twice as far apart, at the same coverage (21 holes, in PBEsol); by 0.03 eV on average and 0.10 at most with a thicker slab (9 holes, in PBEsol); by 0.01 eV on average and 0.08 at most with a finer k-mesh (15 holes, in PBEsol); by 0.03 eV on average and 0.13 at most with a cutoff of 600 eV and exact projectors (9 holes, in r²SCAN). Between our thin slabs of one compound, the distance of the substrate's own lines from each other varies by up to about 0.4 eV (0.7 in SrTiO₃). No shift of a surface species from a free molecule was checked against measurements, and such a one also has the error of the face's vacuum level. The lines are for this coverage, and include the field of the species in the other cells. In three PBEsol tests outside metals, a quarter of the coverage moved a line by 0.14 to 0.37 eV, or 14 to 27% of the species' change to the vacuum level. A line also depends on its structure: bonds 0.02 Å shorter moved one molecule's Hf 4f by 0.22 eV.", "substrate": {"about": "Its own lines are of a hole on one atom near the clean slab's middle, which is only 4 Å under its outermost atoms, moved by their initial-state shifts to the mean of that element's atoms there.", "binding_energy_eV": {"Al 2p3/2": {"r²SCAN": 77.52, "HSE06": 77.42, "PBEsol": 77.28}, "O 1s": {"r²SCAN": 534.24, "HSE06": 534.16, "PBEsol": 534.34}}, "standard_deviation_of_those_atoms'_levels_in_r²SCAN_eV": {"Al": 0.13, "O": 0.04}, "electronic_permittivity_in_the_slab's_middle_in_r²SCAN": 3.1, "change_of_the_vacuum_level_from_the_clean_face's_in_r²SCAN_eV": 1.15}, "lines": [{"line": "Al 2p3/2", "atom": "Al1", "which_is": "Al in CH3AlCl, bonded to C and Cl, and to 3 O of the surface", "atoms_like_it_with_itself": 1, "bond_lengths_ang": {"C": [2.0], "Cl": [2.38], "surface O": [1.74, 1.92, 2.06]}, "height_over_the_clean_face's_outermost_heavy_atom_ang": 1.0, "binding_energy_eV": {"r²SCAN": 77.8, "HSE06": 77.73, "PBEsol": 77.62}, "shifts": [{"from": "the substrate's own line", "eV": {"r²SCAN": 0.28, "HSE06": 0.32, "PBEsol": 0.34}, "initial-state_part_in_r²SCAN_eV": 0.1, "final-state_part_in_r²SCAN_eV": 0.18}, {"from": "free AlMe2Cl's Al bonded to 2 C and Cl", "eV": {"r²SCAN": -2.66, "HSE06": -2.7, "PBEsol": -2.75}, "initial-state_part_in_r²SCAN_eV": -1.61, "final-state_part_in_r²SCAN_eV": -1.05}], "in_r²SCAN": {"bader_charge_without_and_with_the_hole_e": [2.43, 2.67], "species'_gain_of_bader_electrons_with_the_hole": 0.33, "correction_for_the_hole's_images_already_included_eV": 2.36}}, {"line": "Cl 2p3/2", "atom": "Cl2", "which_is": "Cl in CH3AlCl, bonded to Al", "atoms_like_it_with_itself": 1, "bond_lengths_ang": {"Al": [2.38]}, "hydrogen_bonds": ["accepted from O, 2.05 Å from the H"], "height_over_the_clean_face's_outermost_heavy_atom_ang": 2.6, "binding_energy_eV": {"r²SCAN": 202.02, "HSE06": 201.96, "PBEsol": 202.11}, "shifts": [{"from": "free AlMe2Cl's Cl bonded to Al", "eV": {"r²SCAN": -3.33, "HSE06": -3.36, "PBEsol": -3.26}, "initial-state_part_in_r²SCAN_eV": -2.24, "final-state_part_in_r²SCAN_eV": -1.09}], "in_r²SCAN": {"bader_charge_without_and_with_the_hole_e": [-0.82, 0.0], "species'_gain_of_bader_electrons_with_the_hole": 0.14, "correction_for_the_hole's_images_already_included_eV": 2.51}}, {"line": "C 1s", "atom": "C3", "which_is": "C in CH3AlCl, bonded to 3 H and Al", "atoms_like_it_with_itself": 1, "bond_lengths_ang": {"H": [1.09, 1.1, 1.1], "Al": [2.0]}, "height_over_the_clean_face's_outermost_heavy_atom_ang": 2.6, "binding_energy_eV": {"r²SCAN": 287.21, "HSE06": 287.23, "PBEsol": 287.34}, "shifts": [{"from": "free AlMe2Cl's C bonded to 3 H and Al", "eV": {"r²SCAN": -2.7, "HSE06": -2.71, "PBEsol": -2.66}, "initial-state_part_in_r²SCAN_eV": -1.78, "final-state_part_in_r²SCAN_eV": -0.92}], "in_r²SCAN": {"bader_charge_without_and_with_the_hole_e": [-0.69, -1.33], "species'_gain_of_bader_electrons_with_the_hole": 0.12, "correction_for_the_hole's_images_already_included_eV": 2.54}}, {"line": "O 1s", "atom": "O4", "which_is": "surface O bonded to H and 2 Al, and to Al of the species", "atoms_like_it_with_itself": 2, "bond_lengths_ang": {"H": [0.97], "Al": [1.89, 2.0], "species Al": [2.06]}, "height_over_the_clean_face's_outermost_heavy_atom_ang": 0.0, "binding_energy_eV": {"r²SCAN": 536.47, "HSE06": 536.38, "PBEsol": 536.44}, "shifts": [{"from": "the substrate's own line", "eV": {"r²SCAN": 2.23, "HSE06": 2.23, "PBEsol": 2.1}, "initial-state_part_in_r²SCAN_eV": 1.55, "final-state_part_in_r²SCAN_eV": 0.68}], "in_r²SCAN": {"bader_charge_without_and_with_the_hole_e": [-1.49, -0.98], "range_of_the_like_atoms'_initial-state_shifts_from_this_one_eV": [0.0, 0.14], "correction_for_the_hole's_images_already_included_eV": 2.23}}, {"line": "O 1s", "atom": "O5", "which_is": "surface O bonded to 2 Al, and to Al of the species", "atoms_like_it_with_itself": 1, "bond_lengths_ang": {"Al": [1.79, 1.88], "species Al": [1.74]}, "height_over_the_clean_face's_outermost_heavy_atom_ang": 0.0, "binding_energy_eV": {"r²SCAN": 534.01, "HSE06": 533.92, "PBEsol": 534.11}, "shifts": [{"from": "the substrate's own line", "eV": {"r²SCAN": -0.23, "HSE06": -0.23, "PBEsol": -0.23}, "initial-state_part_in_r²SCAN_eV": -0.61, "final-state_part_in_r²SCAN_eV": 0.38}], "in_r²SCAN": {"bader_charge_without_and_with_the_hole_e": [-1.65, -0.93], "correction_for_the_hole's_images_already_included_eV": 2.23}}], "agreement_of_the_functionals": {"shifts_whose_sign_they_agree_on": 6, "shifts_whose_sign_they_disagree_on": 0, "their_mean_span": "0.08 eV, or 4% of the shifts' mean size"}, "clean_face's_top_atoms'_binding_energies_in_r²SCAN_eV": ["O bonded to H and 2 Al, 0.0 Å deep: 535.89", "Al bonded to 6 O, 0.9 Å deep: 77.47", "Al bonded to 6 O, 1.2 Å deep: 77.80", "O bonded to 4 Al, 2.2 Å deep: 534.48"], "structure": {"about": "In Å, with z along the outward normal. The atoms with lines are numbered, and the rest of the species and the slab's nearest atoms follow.", "cell_ang": [[12.576, 0.0, 0.0], [-6.288, 10.891, 0.0], [0.0, 0.0, 20.0]], "atoms": ["Al1 0.00 0.00 0.00", "Cl2 0.76 -1.65 1.55", "C3 -0.70 1.06 1.55", "O4 -0.08 1.78 -1.03", "O5 -1.11 -0.86 -1.03", "H -1.28 0.40 2.21", "H -1.31 1.95 1.36", "H 0.14 1.39 2.16", "H -0.08 2.34 -0.25", "Al -0.74 -2.38 -1.91", "Al -2.49 -0.35 -2.21", "Al -1.65 2.26 -1.96", "O 1.69 -0.31 -0.86", "Al 1.11 2.79 -2.29", "H 0.97 -2.69 -0.20", "H -2.51 0.99 -0.14", "H 2.18 -0.81 -0.19", "H -3.50 -1.13 -0.15", "O 2.46 2.26 -1.04", "O -2.10 -1.93 -3.18", "O -0.49 3.21 -3.18", "O -2.77 1.16 -1.06", "O 0.83 4.24 -1.04", "O -3.69 -1.32 -1.07", "O -1.34 0.82 -3.18", "O 1.47 1.17 -3.15", "H 1.27 3.97 -0.22", "O 0.40 -1.45 -3.20", "O -1.86 -3.53 -1.04", "O 0.83 -2.86 -1.15", "O -2.02 3.77 -1.03", "H -1.29 4.42 -1.00"]}, "run_times": ["the ground state of a slab in VASP, in PBEsol and then r²SCAN and then HSE06, with its answer to a field (159 atoms): 1,817 s on 16 vCPUs (AMD EPYC).", "a core hole of a slab in VASP, in PBEsol and then r²SCAN and then HSE06, 5 runs (159 atoms): 725 to 1,350 s each on 16 vCPUs (AMD EPYC, Intel Xeon)."]}